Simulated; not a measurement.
{"formula": "LaBi3Se6", "space_group": "P2_1/m", "property": "point defect", "of": {"defect": "Mg on La's site"}, "method": {"name": "DD-RSH-CAM supercell at one k-point, with the atoms held where r²SCAN+rVV10 left them after a search in PBEsol, and corrected for its size", "program": "VASP 6.6.1, with our DFT code for the band gap and the permittivities, and pydefect 0.10.1 for the correction", "known_error": "Four deep acceptors' levels were 0.4 to 1.2 eV deeper than measured."}, "notes": ["Charges from +1 to −1 were calculated, in a supercell of 60 atoms whose images lie 12.1 Å apart. There, at one mean-value k-point, away from Γ, VASP relaxed nine defect structures with PBEsol, and then, with r²SCAN+rVV10, the best at each charge that the defect held. A relaxation stops, often at its first step in the second functional, once it is predicted to gain under 4 meV more in the first or 8 meV in the second, and that gain is counted. One that runs out of steps may have up to 50 meV left. The size correction (after Kumagai and Oba) uses a static permittivity of 24 to 43 by axis.", "This Mg has no valence electron left to give once the defect's charge is −1, so at +1 the further holes are on the host's atoms. Only the nearest neighbours are listed, so longer bonds may be left out.", "The remaining notes are on the crystal's structure and ground state.", "Without spin–orbit coupling, the gap in r²SCAN+rVV10 of a compound of Pb, Bi or Po can be far wider than the real one, as it is in PbTe and Bi₂Te₃.", "With spin–orbit coupling a gap in r²SCAN+rVV10 is usually too narrow, so it needn't be nearer the real one than the gap without."], "caution": "The crystal's structure or ground state is in some doubt; see the notes after the results.", "values": {"host_band_gap_eV": 1.59, "stable_charges": [1, -1], "transition_levels": [{"charges": "+1/-1", "above_valence_band_eV": 0.46, "below_conduction_band_eV": 1.12}]}, "structure": {"cell": {"a": 12.213, "b": 4.164, "c": 12.117, "beta": 108.36}, "sites": [["La", "2e", 0.1918, 0.25, 0.0419], ["Bi", "2e", 0.3385, 0.25, 0.4434], ["Bi", "2e", 0.5978, 0.25, 0.1505], ["Bi", "2e", 0.9711, 0.25, 0.6905], ["Se", "2e", 0.1193, 0.25, 0.4758], ["Se", "2e", 0.2439, 0.25, 0.8015], ["Se", "2e", 0.5723, 0.25, 0.3958], ["Se", "2e", 0.6065, 0.25, 0.9229], ["Se", "2e", 0.7701, 0.25, 0.7508], ["Se", "2e", 0.9669, 0.25, 0.1111]], "relaxed_in": "r²SCAN+rVV10", "starting_structure": "a calculated one from the Alexandria database"}, "ground_state": {"method": "r²SCAN+rVV10", "program": "our DFT code", "energy_above_hull_meV_per_atom": 3, "magnetic_order": "none"}, "notes_on_the_results": {"notes": ["VASP then ran DD-RSH-CAM on three of the defect's structures and on the perfect cell, with the atoms held. Those are the states that were stable in r²SCAN or might become so, and the hybrid hasn't tested any other charge. The valence-band top is the perfect cell's highest level, moved by r²SCAN's step from its k-point to the true top, and the gap of 1.6 eV is DD-RSH-CAM's by our DFT code. These values leave out spin–orbit coupling, which narrows the ground state's gap by 0.72 eV. DD-RSH-CAM's share of exact exchange falls from 100% at short range to 9% at long range, which is the inverse of the crystal's electronic permittivity, and is half way between at 0.4 Å.", "As the Fermi level rises through the gap, the defect's charge goes from +1 to −1. (+1/−1) lies 0.46 eV above the valence-band top and 1.12 eV below the conduction-band bottom. It takes more than one electron at once (negative U), and there the charge 0 lies 0.32 eV higher.", "Counting from the valence-band top, the study from r²SCAN+rVV10's energies, in HSE06's gap of 1.6 eV, has (+1/−1) at 0.32 eV. That puts (+1/−1) 1.25 eV below HSE06's conduction-band bottom.", "At a charge of −1, it has 4 Se at 2.66 to 2.87 Å, where La had 8 Se at 3.04 to 3.18 Å (of which 4 Se are now 3.40 to 3.75 Å away), and lies 0.6 Å off the site. At a charge of +1, it has 6 Se at 2.66 to 3.31 Å, where La had 8 Se at 3.04 to 3.18 Å (of which 2 Se are now 3.78 to 4.03 Å away), and lies 0.8 Å off the site, and one Se atom has moved 1.1 Å towards the defect's site, and two Se have formed a bond of 2.42 Å.", "The remaining notes are on the crystal's structure and ground state.", "The ground state's band edges weren't searched for again with spin–orbit coupling, so its gap with that may be too wide."]}, "run_times": {"this_property": ["Our DFT code, r²SCAN DFPT permittivity and Born charges with their ground state (20 atoms, 48 k-points, further k-points of its own for the field's response): 4.5 min on 16 vCPUs (Intel Xeon 6975P-C).", "Our DFT code, RPA@r²SCAN dielectric matrix at one q-point with its ground state (20 atoms, 2 k-points, 2,440 empty bands, 100 eV screening cutoff): 4.2 min on 16 vCPUs (Intel Xeon).", "Our DFT code, DD-RSH-CAM single point (20 atoms, 36 k-points): 87 min on 32 vCPUs (Intel Xeon).", "Our DFT code, DD-RSH-CAM's screened stand-in single point with band energies (20 atoms, 36 k-points, bands at 4 k-points): 84 min on 32 vCPUs (AMD EPYC).", "Our DFT code, r²SCAN single point (20 atoms, 18 k-points): 16 s on 4 vCPUs (AMD EPYC).", "Our DFT code, r²SCAN single point (20 atoms, 81 k-points): 19 s on 16 vCPUs (Intel Xeon).", "Our DFT code, r²SCAN single point with band energies, 2 runs (20 atoms, 18 k-points): 16 s (bands at 34 k-points) and 33 s (bands at 67 k-points) on 16 vCPUs (AMD EPYC).", "Our DFT code, r²SCAN single point with band energies, 2 runs (20 atoms): 26 s (18 k-points, bands at 11 k-points) and 33 s (36 k-points, bands at 4 k-points) on 4 vCPUs (AMD EPYC).", "Our DFT code, HSE06 single point with band energies (20 atoms, 36 k-points, bands at 4 k-points): 94 min on 32 vCPUs (AMD EPYC).", "Our DFT code, r²SCAN DFPT Γ-point phonons, permittivity and Born charges with their ground state (20 atoms, 48 k-points, further k-points of its own for the field's response): 6.4 min on 16 vCPUs (AMD EPYC).", "pydefect, finite-size charge corrections, 10 runs: 2 to 3 s each on 4 vCPUs (AMD EPYC), summing to 24 s.", "Its runs, timed or not, include those on the perfect crystal, and the semilocal search for the defect's structures."]}}